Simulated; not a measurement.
{"formula": "CaGeTe2", "space_group": "P4/mmm", "property": "effective masses", "method": {"name": "r²SCAN+rVV10 without spin–orbit coupling or phonons, as the bare bands' conductivity masses, averaged over each edge's carriers at 300 K", "program": "The DFT code and BoltzTraP2 26.3.1", "known_error": "In our tests against HSE06 with spin–orbit coupling, r²SCAN's mean masses were 8% off for the electrons of 12 semiconductors and 13% off for the holes of nine, which were mostly too light."}, "notes": ["A carrier's mass is the harmonic mean over directions.", "The distance to the next band is the least at one k-point, among the states within 0.1 eV of the edge.", "Spin–orbit coupling on its heavy atoms can change the masses markedly.", "The remaining notes are on the crystal's structure and ground state.", "Without spin–orbit coupling, a narrow gap in r²SCAN+rVV10 of a compound of Sb, Te, Hg or Tl can be too wide as well as too narrow.", "With spin–orbit coupling a gap in r²SCAN+rVV10 is usually too narrow, so it needn't be nearer the real one than the gap without."], "caution": "The crystal's structure or ground state is in some doubt; see the notes after the results.", "structure": {"cell": {"a": 4.356, "c": 6.191}, "sites": [["Ca", "1a", 0, 0, 0], ["Ge", "1d", 0.5, 0.5, 0.5], ["Te", "1b", 0, 0, 0.5], ["Te", "1c", 0.5, 0.5, 0]], "relaxed_in": "r²SCAN+rVV10", "starting_structure": "a calculated one from the Open Quantum Materials Database"}, "values": {"electron_mass_mₑ": 0.12, "electron_masses_by_direction_mₑ": {"in the ab plane": 0.092, "along c": 0.32}, "electron_density_of_states_mass_mₑ": 0.35, "effective_density_of_conduction_states_at_300_K_per_cm3": 5.2e+18, "conduction_bottom_at": "R", "distance_to_the_next_conduction_band_eV": 0.01, "hole_mass_mₑ": 0.12, "hole_masses_by_direction_mₑ": {"in the ab plane": 0.09, "along c": 0.27}, "hole_density_of_states_mass_mₑ": 0.23, "effective_density_of_valence_states_at_300_K_per_cm3": 2.7e+18, "valence_top_at": "R", "distance_to_the_next_valence_band_eV": 0.76}, "ground_state": {"method": "r²SCAN+rVV10", "program": "dft", "energy_above_hull_meV_per_atom": 82, "magnetic_order": "none"}, "notes_on_the_results": {"notes": ["The remaining notes are on the crystal's structure and ground state.", "Another structure of this formula, one from Alexandria in space group Pm, lies 35 meV per atom below the crystal."]}, "run_times": {"this_property": ["r²SCAN+rVV10 single point with band energies, 5 runs (4 atoms, 245 k-points): from 9 s (bands at 1 k-point) to 21 s (bands at 255 k-points) on 4 vCPUs (Intel Xeon), summing to 73 s.", "r²SCAN+rVV10 single point with band energies, 2 runs (4 atoms, 245 k-points, bands at 320 k-points): 6 to 8 s each on 16 vCPUs (Intel Xeon).", "BoltzTraP2, band interpolation and Boltzmann transport (4 atoms, 5 bands, 786 irreducible k-points): 32 s on 4 vCPUs (Intel Xeon).", "Together these used 11 vCPU-minutes."]}}